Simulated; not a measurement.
{"formula": "SmScO3", "space_group": "Pnma", "property": "the elastic constants, and the bulk, shear and Young's moduli", "method": {"name": "small strains, starting from the crystal as relaxed in SCAN", "program": "VASP 6.6.1", "run_in": "SCAN", "as_run": ["VASP strained the relaxed crystal, in SCAN."], "in_general": "The cell is strained slightly along each independent direction, its atoms are relaxed, and the elastic constants are read from the stresses, in the ground state's own method and magnetic order. The moduli are Hill's means for a dense polycrystal at 0 K. They say how a perfect crystal gives at first, and nothing of when it yields or breaks. Our DFT code, VASP or ABINIT gives the forces and stresses, and our own scripts fit the constants to them. Outside our DFT code they also relax the atoms, and they correct VASP's stress for its cutoff.", "caveats": ["Our PAW files hold the 4f electrons of Sm in the core, as those of a trivalent ion, so its 4f moments and levels are left out unless a method treats that shell by name."]}, "notes": ["VASP strained the relaxed crystal, in SCAN."], "structure": {"cell": {"a": 5.754, "b": 7.956, "c": 5.502}, "sites": [["Sm", "4c", 0.0583, 0.25, 0.4833], ["Sc", "4a", 0, 0, 0], ["O", "4c", 0.454, 0.25, 0.617], ["O", "8d", 0.1964, 0.5616, 0.6947]], "relaxed_in": "SCAN", "starting_structure": "a measured one from the Crystallography Open Database"}, "values": {"bulk_modulus_in_GPa": 181, "shear_modulus_in_GPa": 91, "Young's_modulus_in_GPa": 234}, "notes_on_the_results": {"notes": ["Elastic constants in GPa (atoms relaxed under strains of about 1%, x along a and y in the plane of a and b): C₁₁ = 312, C₁₂ = 123, C₁₃ = 131, C₂₂ = 271, C₂₃ = 120, C₃₃ = 305, C₄₄ = 91.5, C₅₅ = 87.3, C₆₆ = 109.", "A polycrystal, by Hill's mean: bulk modulus 181 GPa, shear modulus 91.3 GPa, Young's modulus 234 GPa, Poisson's ratio 0.28."]}, "run_times": {"this_calculation": ["The learned potential PET-OMat, finite-difference Hessian to precondition DFT's relaxation, 7 runs (20 atoms): 8 to 13 s each on 4 vCPUs (Intel Xeon), summing to 76 s.", "VASP, SCAN relaxation in a fixed cell for the elastic constants, 7 runs (20 atoms, 72 k-points): from 5.0 min (3 steps) to 16 min (7 steps) on 16 vCPUs, summing to 75 min.", "Together these used 20 vCPU-hours."]}}